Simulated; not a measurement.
{"formula": "Bi2Se2IBr", "space_group": "P3m1", "property": "refractive index and optical absorption", "method": {"name": "r²SCAN with spin–orbit coupling, by independent particles, with the shift that would give HSE06's gap without the coupling, and without excitons, local fields or phonons", "program": "dft", "known_error": "In our tests it missed 15 measured gaps of compounds of Tl, Pb or Bi by 0.4 eV on average, mostly too low, and eight refractive indices were 4% too high."}, "notes": ["Each transition is smeared by 0.1 eV, which limits how well an onset is placed.", "Local fields would lower the index and the absorption most for light polarised perpendicular to its layers. In our tests on four layered semiconductors, that index less the one within the layers was 0.2 to 0.6 too high, so a large birefringence may be half the real one, and a small one many times too small or of the wrong sign.", "The remaining notes are on the crystal's structure and ground state.", "The ground state's two gaps alone don't show whether spin–orbit coupling has inverted the bands.", "Without spin–orbit coupling, the gap in r²SCAN+rVV10 of a compound of Pb, Bi or Po can be far wider than the real one, as it is in PbTe and Bi₂Te₃.", "With spin–orbit coupling a gap in r²SCAN+rVV10 is usually too narrow, unless the bands are inverted, so it needn't be nearer the real one than the gap without."], "caution": "Some of these results are doubtful; see the notes after them.", "values": {"refractive_index_at_long_wavelengths": 3.29, "electronic_permittivity": 10.8, "refractive_index_at_589_nm": 3.67, "refractive_index_at_589_nm_by_polarisation": {"across c": 3.75, "along c": 3.53}, "birefringence_at_long_wavelengths": 0.388, "birefringence_at_589_nm": 0.226, "abbe_number": null, "onset_of_direct_absorption_at_1_per_μm_eV": 0.94, "onset_above_band_gap_eV": 0.02, "onset_of_direct_absorption_at_10_per_μm_eV": 1.7, "direct_absorption_at_589_nm_per_μm": 16, "efficiency_of_an_ideal_solar_cell_0.5_μm_thick_by_direct_absorption_percent": 28.7}, "structure": {"cell": {"a": 4.17, "c": 13.2}, "sites": [["Bi", "1a", 0, 0, 0], ["Bi", "1b", "1/3", "2/3", 0.4814], ["Se", "1a", 0, 0, 0.3667], ["Se", "1b", "1/3", "2/3", 0.8845], ["I", "1c", "2/3", "1/3", 0.6459], ["Br", "1c", "2/3", "1/3", 0.1438]], "relaxed_in": "r²SCAN+rVV10", "starting_structure": "a calculated one from the Open Quantum Materials Database"}, "ground_state": {"method": "r²SCAN+rVV10", "program": "dft", "energy_above_hull_meV_per_atom": 10, "magnetic_order": "none"}, "notes_on_the_results": {"notes": ["Every transition is moved up by 0.26 eV, which without the coupling would make the least direct gap 1.80 eV, as in HSE06. The coupling narrows r²SCAN's least direct gap by 0.86 eV, to 0.68 eV, which the shift makes 0.94 eV. It narrows r²SCAN's band gap by 0.81 eV, and the same change turns the 1.73 eV in HSE06 into 0.92 eV.", "Some polarisation reaches 1 per μm at 0.94 eV, and at 1.31 eV all of them do, a spread of 0.37 eV. By axis, it is first reached at 0.94 eV across c and 1.31 eV along c.", "Up to 8 eV, the mean ε₂, smoothed by 0.1 eV, has peaks of 14 at 3.1 eV and 12 at 4.6 eV.", "Light of 589 nm lies above the direct gap, so the index there is the real part of a complex one, which we haven't tested and which can change fast with the wavelength. The mean index rises by 0.1603 from 656 to 486 nm, for an Abbe number of 16.7, which doesn't count, since the crystal absorbs at or near those wavelengths.", "Sunlight (AM1.5G) offers 52.1 mA/cm² above the band gap of 0.92 eV, of which a film 500 nm thick on a mirror, with no reflection at its front, absorbs 49.5. With only the radiative loss of a perfect absorber with that gap, a film's efficiency would be 28.7%.", "Without the coupling, by the same functional and shift, absorption would reach 1 per μm at 1.86 eV, which is 0.13 eV above its band gap of 1.73 eV; at 589 nm the absorption would be 1.9 per μm and the index 3.51; a film's efficiency would be 22.6%."]}, "run_times": {"this_property": ["r²SCAN single point, 2 runs (6 atoms): 16 s (72 k-points) and 23 s (225 k-points) on 4 vCPUs (Intel Xeon).", "r²SCAN single point with band energies, 2 runs (6 atoms, 72 k-points): 17 s (bands at 19 k-points) and 23 s (bands at 58 k-points) on 4 vCPUs (Intel Xeon).", "HSE06 single point with band energies (6 atoms, 98 k-points, bands at 2 k-points): 50 s on 16 vCPUs (Intel Xeon).", "r²SCAN+SOC single point with band energies (6 atoms, 72 k-points, with a search for the band edges over many further k-points): 12 s on 16 vCPUs (Intel Xeon).", "r²SCAN+SOC single point with independent-particle optics (6 atoms, 300 k-points, 8,100-point k-mesh for the optics, 156 bands): 11 min on 16 vCPUs (Intel Xeon).", "r²SCAN single point with independent-particle optics (6 atoms, 300 k-points, 8,100-point k-mesh for the optics, 78 bands): 89 s on 16 vCPUs (Intel Xeon).", "r²SCAN single point with independent-particle optics (6 atoms, 144 k-points, 78 bands, k·p interpolation between the k-points): 60 s on 4 vCPUs (Intel Xeon).", "Together these used 3.6 vCPU-hours."]}}